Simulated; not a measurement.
{"formula": "Ba2ZnBiAs", "space_group": "P2_1/m", "property": "spin–orbit splittings at the band edges", "method": {"name": "r²SCAN with spin–orbit coupling", "program": "dft", "known_error": "In our tests on 11 semiconductors with no atom heavier than tellurium, r²SCAN's split-off energies were typically 5% under the measured ones (in Carrier and Wei, arXiv:cond-mat/0403409), while its gaps are usually too narrow, and its spin splittings have had only one test against measurement (Sakano et al., arXiv:1205.3005)."}, "notes": ["The bands, and so the gap, were made self-consistent with spin–orbit coupling, with no atom moved.", "The crystal has an inversion, which with time reversal keeps every level twofold, so no band's spins are split.", "The remaining notes are on the crystal's structure and ground state.", "Without spin–orbit coupling, the gap in r²SCAN+rVV10 of a compound of Pb, Bi or Po can be far wider than the real one, as it is in PbTe and Bi₂Te₃.", "With spin–orbit coupling a gap in r²SCAN+rVV10 is usually too narrow, so it needn't be nearer the real one than the gap without."], "structure": {"cell": {"a": 7.86, "b": 4.691, "c": 10.046, "beta": 106.4}, "sites": [["Ba", "2e", 0.1993, 0.25, 0.3982], ["Ba", "2e", 0.2369, 0.25, 0.9682], ["Zn", "2e", 0.5179, 0.25, 0.7378], ["Bi", "2e", 0.6798, 0.25, 0.3036], ["As", "2e", 0.8286, 0.25, 0.8261]], "relaxed_in": "r²SCAN+rVV10", "starting_structure": "a calculated one from the Alexandria database"}, "values": {"r²SCAN_gap_without_the_coupling_eV": 0.51, "r²SCAN_gap_with_the_coupling_eV": 0.38, "valence_top_at": "Γ", "conduction_bottom_at": "Γ", "valence_spin_splitting_meV": 0, "valence_spin_splitting_coefficient_α_eV_Å": 0, "conduction_spin_splitting_meV": 0, "conduction_spin_splitting_coefficient_α_eV_Å": 0}, "ground_state": {"method": "r²SCAN+rVV10", "program": "dft", "energy_above_hull_meV_per_atom": 26, "magnetic_order": "none"}, "notes_on_the_results": {"notes": ["Without the coupling, neither edge is a threefold level that lies clear of the other bands, so no split-off energy is given."]}, "run_times": {"this_property": ["r²SCAN single point, 2 runs (10 atoms): 13 s (32 k-points) and 28 s (120 k-points) on 4 vCPUs (AMD EPYC).", "r²SCAN single point with band energies (10 atoms, 60 k-points, bands at 119 k-points): 15 s on 16 vCPUs (AMD EPYC).", "r²SCAN single point with band energies (10 atoms, 60 k-points, bands at 20 k-points): 22 s on 4 vCPUs (AMD EPYC).", "r²SCAN+SOC single point with band energies (10 atoms, 48 k-points, with a search for the band edges over many further k-points): 24 s on 16 vCPUs (AMD EPYC).", "Together these used 15 vCPU-minutes."]}}